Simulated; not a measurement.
{"formula": "Bi2Si2O7", "space_group": "C2/m", "property": "quasiparticle band gap", "method": {"name": "G₀W₀ from r²SCAN, without phonons or spin–orbit coupling, but for the values that name the coupling", "program": "dft", "known_error": "In our tests on nine simple compounds of Tl, Pb or Bi, G₀W₀ from r²SCAN was 0.3 eV too wide on average with spin–orbit coupling."}, "notes": ["For the gap with spin–orbit coupling, each band edge is moved as the coupling moves it in r²SCAN.", "Excitons absorb light below this gap: by some tens of meV in a covalent semiconductor, by up to several tenths of an eV in an oxide, and by 1 to 4 eV where molecular ions or separate groups, such as NO₂⁻ or VO₄³⁻, hold them.", "The DFT code gives the quasiparticle levels, and our own scripts extrapolate them in plane waves and k-points and interpolate them onto a denser mesh of k-points.", "Coordinates of k are in the reciprocal axes of the conventional cell."], "caution": "Some of these results are doubtful; see the notes after them.", "structure": {"cell": {"a": 7.093, "b": 9.271, "c": 4.714, "beta": 99.98}, "sites": [["Bi", "4g", 0, 0.306, 0], ["Si", "4i", 0.2185, 0, 0.4285], ["O", "2c", 0, 0, 0.5], ["O", "4i", 0.3692, 0, 0.7355], ["O", "8j", 0.2503, 0.1455, 0.251]], "relaxed_in": "r²SCAN", "starting_structure": "a calculated one, made by putting other elements into a structure from the Materials Project or the Crystallography Open Database and relaxing it with the learned potential PET-OMat"}, "values": {"band_gap_eV": 4.21, "gap_type": "indirect, but nearly direct", "valence_top_at": "near k = (0.22, 0, 0.33)", "conduction_bottom_at": "zone-boundary point k = (0, 0, 0.5)", "least_direct_gap_eV": 4.27, "least_direct_gap_at": "zone-boundary point k = (0, 0, 0.5)", "numerical_error_eV": 0.1, "quasiparticle_weight_at_valence_top": 0.79, "quasiparticle_weight_at_conduction_bottom": 0.83, "gap_between_the_same_states_in_r²SCAN_eV": 2.74, "gap_between_the_same_states_with_bare_exchange_eV": 10.0, "band_gap_with_spin_orbit_eV": 3.75, "least_direct_gap_with_spin_orbit_eV": 3.8}, "ground_state": {"method": "r²SCAN", "program": "dft", "energy_above_hull_meV_per_atom": 53, "band_gap_eV": 2.74, "band_gap_with_spin_orbit_eV": 2.28, "magnetic_order": "none"}, "notes_on_the_results": {"notes": ["Those differ slightly, which adds to the error of any difference between the runs, and can by itself fail a check.", "At their nearest, the two edges' k-points lie 0.27 Å⁻¹ apart.", "On 36 k-points, with the screening and the empty bands cut off at 100 eV, G₀W₀'s gap is an unconverged 3.73 eV. Extrapolating the mesh, from 16 and 36 points, changes that by −0.01 eV. Extrapolating the basis, by runs with harder PAW files and cutoffs of up to 260 eV on a coarser mesh, and by a remainder that is fitted to higher cutoffs in small cells, changes it by +0.49 eV. An edge lies between the mesh's points, where the correction is interpolated. The numerical error is about ±0.10 eV, mostly from the basis."]}, "run_times": {"this_property": ["G₀W₀@r²SCAN quasiparticle energies with their ground state, 3 runs (11 atoms, 387 bands, 100 eV screening cutoff): from 5 s (3 k-points) to 18 s (36 k-points) on 4 vCPUs (AMD EPYC), summing to 34 s.", "G₀W₀@r²SCAN quasiparticle energies with their ground state, 3 runs (11 atoms, 3 k-points): from 21 s (421 bands, 105 eV screening cutoff) to 4.9 min (1,501 bands, 260 eV screening cutoff) on 4 vCPUs (AMD EPYC), summing to 6.0 min.", "r²SCAN single point with band energies (11 atoms, 75 k-points, bands at 16 k-points): 6 s on 4 vCPUs (Intel Xeon 6975P-C).", "r²SCAN+SOC single point with band energies (11 atoms, 75 k-points, with a search for the band edges over many further k-points): 3 s on one H100 GPU.", "r²SCAN single point with band energies (11 atoms, 75 k-points, bands at 1 k-point): 7 s on 4 vCPUs (AMD EPYC).", "Together these used 27 vCPU-minutes and 3 s of an H100."]}}